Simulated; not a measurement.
{"formula": "TlAuPuTe3", "space_group": "Cmcm", "property": "magnetic ordering temperature, exchange couplings and magnons", "method": {"name": "r²SCAN+rVV10 fit to collinear orders' energies, with a classical Monte Carlo", "program": "The DFT code and UppASD 6.0.2", "known_error": "Our tests had too few crystals with such spins to give its error."}, "notes": ["The couplings are from the energies of collinear orders, with the relaxed crystal held. 12 runs were made, in cells of up to 24 atoms. The k-meshes have 32 to 81 points.", "The Curie–Weiss temperature is much rougher than an ordering temperature, and can have the wrong sign where couplings compete.", "With the same couplings, quantum spins S would have mean-field and Curie–Weiss temperatures (S + 1)/S times as large as these classical ones.", "The remaining notes are on the crystal's structure and ground state.", "A partly filled 5f shell has several states in r²SCAN, and a calculation can end in one that is up to 0.1 eV per atom above the lowest, with another gap and another ranking of the magnetic orders.", "The ground state leaves out spin–orbit coupling, which may narrow or close its gap.", "Without spin–orbit coupling, a narrow gap in r²SCAN+rVV10 of a compound of Sb, Te, Hg or Tl can be too wide as well as too narrow.", "r²SCAN+rVV10 can choose the wrong magnetic order, or give one to a crystal that really has none."], "caution": "Some of these results are doubtful; see the notes after them.", "values": {"neel_temperature_K": null}, "structure": {"cell": {"a": 4.327, "b": 15.393, "c": 11.06}, "sites": [["Tl", "4c", 0, 0.2364, 0.25], ["Au", "4c", 0, 0.5303, 0.25], ["Pu", "4a", 0, 0, 0], ["Te", "4c", 0, 0.9148, 0.25], ["Te", "8f", 0, 0.3624, 0.5515]], "relaxed_in": "r²SCAN+rVV10", "starting_structure": "a calculated one from the Alexandria database"}, "ground_state": {"method": "r²SCAN+rVV10", "program": "dft", "energy_above_hull_meV_per_atom": 9, "magnetic_order": "antiferromagnetic"}, "notes_on_the_results": {"notes": ["The fit is too poor for any of the figures below to be given as a value. Such a misfit comes from couplings of more than two spins, from orbitals that are filled differently in different orders, or from longer couplings than could be fitted.", "They are fitted to E = −Σ J e·e over pairs of unit vectors, so a positive J favours parallel spins. There are 4 couplings, out to 8.0 Å, which take in those of longer bonds. Of the couplings, 2 are too small to tell from none, and taken as none. The model lacks a coupling between spins two steps apart along a row of neighbours, at 8.7 Å, which no order in a merely doubled cell can show. The fit misses the energies by 1.9 meV per spin, where those energies span 17 meV per spin. The spins are Pu 4.0 μB, by the orders' net moments. Spin–orbit coupling is left out, and the functional describes the f moments of Pu badly, so what follows may be far from the truth.", "The chief couplings in meV, each with the first atom's number of such neighbours and how their spins lie: Pu–Pu +4.24 (2 at 4.33 Å, parallel), −2.12 (4 at 7.02 Å, opposed).", "All of one atom's couplings add up to: Pu +16.9 meV. In such a sum each counts as positive where it favours this order. In the model, parallel spins lie 8.5 meV per spin above this order, with the structure held.", "In the model this order is stable against every small turn, so no spiral, canting or other order lies lower.", "In a classical Monte Carlo (UppASD) it orders at 34 K, against 66 K in mean field. In one direction its order has next to no stiffness, since its layers or chains are hardly coupled or since couplings cancel, and a lone layer or chain of such spins never quite orders. So the Monte Carlo's figure is only an estimate: the temperature at which the order spreads across the finite sample that was simulated, or across one of its layers. Whether and where the real crystal orders would depend on its anisotropy and on quantum fluctuations, which are left out. The Curie–Weiss temperature is +0.04 K for these classical spins.", "Magnons, by UppASD's linear spin-wave theory without anisotropy: their band is 13 meV wide, and long waves travel at 3.9 km/s in the fastest direction. The long waves' speed in the slowest direction couldn't be settled.", "The remaining notes are on the crystal's structure and ground state.", "The ground state's moments on plutonium are the spins alone, without the orbital moments that spin–orbit coupling brings. The real moments on plutonium, and their order, may be quite different, or they may vanish."]}, "run_times": {"this_property": ["r²SCAN+rVV10 single point, 12 runs (spin-polarised): from 82 s (12 atoms, 81 k-points) to 20 min (24 atoms, 40 k-points) on 16 vCPUs, summing to 78 min.", "UppASD, classical Heisenberg Monte Carlo temperature scan with the model's ground state and spin waves (4 spins and 12 couplings per cell, supercells of some thousands of spins): 24 s on 16 vCPUs (AMD EPYC).", "Together these used 21 vCPU-hours."]}}